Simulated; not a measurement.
{"film": "amorphous InGaZnO₄ of low density (4.75 g/cm³)", "defect": "an oxygen vacancy", "method": "Plane-wave PAW DFT in VASP 6.6.1, with the potentials In_d, Ga_d_GW, Zn, O and H, at 450 eV, in a periodic amorphous cell of about 72 metal atoms, made self-consistent at the one k-point (¼, ¼, ¼). Each run begins with a rough one in PBEsol, which in a charged cell gives a BRMIX warning, as it starts from neutral atoms. Every run is a single point at a structure that r²SCAN relaxed in our DFT code, in a cell that a learned potential had quenched. A defect's structure is a minimum from a search about one site. It needn't be the lowest there, nor its charge the stable one. The cell has one defect for about 100 O, and a uniform background cancels any charge. Its O are matched to the perfect film's by the least movement, which also names any vacant site, and a distance from the defect is from the nearest of that site and its H. The O K edge is the absorption of X-rays by one O's 1s electron, in the dipole approximation, as the mean of three polarisations. The cell is made self-consistent, without spin, with a whole 1s electron or half of one taken from that O and from the cell, in the meta-GGA r²SCAN or LAK. With that density held, the empty levels are found at four special k-points. A line's energy is its level, plus the cost in total energy of the whole hole in the same functional, plus one constant for each method, which puts crystalline ZnO's highest peak at 537.6 eV, the median of seven published spectra, which span 1.1 eV. Lines are Gaussians, 1 eV wide at half height, and there are no vibrations or excitations of a second electron. Everything is for 528 to 548 eV. The edge is where the cross-section first reaches 0.25 Mb, the mean energy is weighted by it, and a peak is a maximum that stands out by 3% of the highest. An initial-state shift is the depth of r²SCAN's 1s level with no hole, less the mean in the perfect cell. For that, the levels of the half of the atoms that lie furthest from the defect are aligned with the perfect cell's. The O is the hydroxyl's, or at a vacancy the one within 4 Å whose level the vacancy changes most, up or down. It's compared with the O at the same site of the perfect film. A film's spectrum would be the mean over all its O. The initial-state shifts aren't corrected for the charged defect's periodic images or background. In, Ga and Zn count as bonded to O within 2.65, 2.35 and 2.5 Å, and to H within 2.45, 2.2 and 2.25, and H to O within 1.3.", "film's_making": "The film is modelled by 8 cubic, periodic and stoichiometric cells of 168 atoms, with no surface and no hydrogen of their own. A learned potential cooled each from a melt, at 10 K/ps from 1,900 to 700 K, in a swollen box that it then released, which left it less dense, with wider voids. r²SCAN relaxed the cells to zero pressure, though a cube keeps a shear stress of about 1 GPa, and aged them: it put a vacancy (neutral, and +2) or a proton at each O, or a hydride beside each metal atom, relaxed, undid that and relaxed again, and kept any form that was over 0.04 eV lower with no O–O or metal–metal bond. A wider search can still find lower ones. A sputtered or ALD film isn't made so, and its structure may differ.", "known_errors": "At three sites in r²SCAN with a whole hole, a 3×3×3 mesh in place of the four k-points changed the cross-section by 1% on average, and moved the edge and peaks by at most 0.1 eV, though a faint peak can come or go. No larger cell was tried, and no second code has repeated a spectrum.", "lab_check": "Six measured peaks of crystalline β-Ga₂O₃, In₂O₃ and Mg(OH)₂ were compared with our nearest ones. On the scale that we had fixed beforehand, from the highest peaks of ZnO and MgO, r²SCAN's with a whole hole were 1.0 eV off on average, or 30% of the peaks' spacing, which misses our bar of 15%. That matched different peaks of MgO, so after seeing the spectra we set the scale here on ZnO alone. On it the miss is 0.5 eV (15%) with a whole hole in either functional, which is no fresh test. Half a hole does as well on the oxides, but gives no separate first peak in the hydroxide. The heights weren't checked, and we found no measured spectrum of a film like these or of a defect.", "series": "O K edges: oxygen vacancies in amorphous InGaZnO₄ of low density (4.75 g/cm³)", "cell": {"name": "cell 3, site 92, from a later search", "atoms_with_no_defect": "In24 Ga24 Zn24 O96", "side_Å": 13.65, "film's_density_g/cm³": 4.75}, "charge": "+2", "metals_about_the_vacant_site_in_the_perfect_film": "In2Ga", "atoms_within_4_Å_of_the_defect_or_described_below,_by_their_numbers_in_this_cell,_xyz_in_Å": "the vacant site: 0.00 0.00 0.00; O 124: 1.17 0.70 1.19; Ga 32: 1.66 1.12 -0.56; In 23: -0.10 -0.53 2.25; O 157: -1.96 -1.03 1.39; O 84: 0.62 2.58 -1.07; O 166: 1.98 0.37 -2.19; In 5: -2.86 -1.16 -0.67; In 22: 0.58 -0.85 -3.03; O 123: -1.50 -1.34 -2.54; O 97: 0.09 -2.68 2.04; O 121: -3.11 0.70 -1.59; O 125: 3.41 1.44 0.06; O 77: -2.18 -3.15 -0.48; O 117: -0.42 0.92 -3.80; In 18: 2.73 2.11 1.96; Zn 63: -2.28 0.33 -3.23", "about_this_form": ["The perfect film here is a lower form of the cell, to which the search for this defect led.", "The film doesn't go back once this defect is undone, so its changes include a lasting rearrangement."], "O": "atom 124", "is": "the most changed O within 4 Å", "neighbours_(and_how_many_O_each_metal_has)": "Ga at 1.87 Å (4 O), In at 2.07 Å (5 O), In at 2.24 Å (6 O)", "from_the_defect_Å": 1.81, "in_the_perfect_film": "In at 2.06 Å (5 O), In at 2.09 Å (5 O), In at 2.13 Å (6 O)", "moved_from_there_Å": 1.69, "initial-state_shift_in_r²SCAN_eV": 0.44, "of_which_the_change_from_the_perfect_film_eV": 0.8, "absorption_in_the_perfect_film": {"cross-section_in_Mb_at_every_0.5_eV_from_528_eV": {"r²SCAN, whole hole": "0.00 0.00 0.00 0.00 0.03 0.10 0.21 0.44 0.69 0.83 0.92 0.95 0.84 0.70 0.57 0.52 0.54 0.51 0.43 0.44 0.53 0.62 0.70 0.69 0.64 0.57 0.51 0.47 0.45 0.43 0.38 0.33 0.33 0.34 0.33 0.32 0.36 0.41 0.41 0.41 0.41", "r²SCAN, half a hole": "0.00 0.00 0.00 0.01 0.06 0.14 0.26 0.42 0.58 0.75 0.97 1.10 1.00 0.84 0.72 0.70 0.68 0.58 0.53 0.56 0.63 0.71 0.77 0.78 0.78 0.73 0.67 0.63 0.60 0.53 0.43 0.40 0.40 0.38 0.36 0.39 0.43 0.45 0.44 0.45 0.44", "LAK, whole hole": "0.00 0.00 0.00 0.01 0.04 0.12 0.25 0.48 0.67 0.78 0.90 0.98 0.86 0.66 0.52 0.52 0.54 0.47 0.39 0.42 0.51 0.61 0.67 0.65 0.60 0.52 0.48 0.47 0.46 0.42 0.36 0.33 0.34 0.34 0.33 0.34 0.39 0.41 0.40 0.40 0.39"}, "peaks_in_eV_(and_Mb)": {"r²SCAN, whole hole": "533.4 (0.96), 536.1 (0.55), 539.2 (0.71)", "r²SCAN, half a hole": "533.5 (1.10), 539.7 (0.78)", "LAK, whole hole": "533.5 (0.98), 535.9 (0.54), 539.0 (0.67)"}, "edge_eV": {"r²SCAN, whole hole": 531.1, "r²SCAN, half a hole": 530.97, "LAK, whole hole": 531.01}, "mean_energy_eV": {"r²SCAN, whole hole": 538.34, "r²SCAN, half a hole": 538.47, "LAK, whole hole": 538.32}}, "absorption_with_the_defect": {"cross-section_in_Mb_at_every_0.5_eV_from_528_eV": {"r²SCAN, whole hole": "0.00 0.00 0.00 0.00 0.00 0.01 0.04 0.23 0.68 1.00 1.08 0.98 0.73 0.69 0.87 0.92 0.68 0.49 0.47 0.51 0.56 0.55 0.49 0.45 0.44 0.41 0.39 0.37 0.35 0.35 0.37 0.37 0.36 0.38 0.39 0.41 0.46 0.51 0.50 0.49 0.48", "r²SCAN, half a hole": "0.00 0.00 0.00 0.00 0.00 0.02 0.09 0.26 0.51 0.74 1.00 1.07 0.92 0.85 1.06 1.15 0.89 0.65 0.61 0.70 0.79 0.70 0.58 0.53 0.53 0.52 0.48 0.44 0.42 0.43 0.43 0.42 0.42 0.42 0.41 0.45 0.52 0.53 0.52 0.54 0.55", "LAK, whole hole": "0.00 0.00 0.00 0.00 0.00 0.02 0.08 0.35 0.80 1.01 1.06 0.91 0.71 0.74 0.86 0.83 0.60 0.46 0.49 0.53 0.56 0.50 0.42 0.41 0.41 0.40 0.38 0.35 0.32 0.34 0.36 0.35 0.36 0.37 0.39 0.43 0.48 0.50 0.48 0.46 0.46"}, "peaks_in_eV_(and_Mb)": {"r²SCAN, whole hole": "533.0 (1.08), 535.3 (0.94), 538.2 (0.57), 546.6 (0.52)", "r²SCAN, half a hole": "533.3 (1.08), 535.3 (1.16), 538.0 (0.79)", "LAK, whole hole": "532.9 (1.06), 535.2 (0.88), 537.9 (0.56), 546.4 (0.50)"}, "edge_eV": {"r²SCAN, whole hole": 531.53, "r²SCAN, half a hole": 531.48, "LAK, whole hole": 531.37}, "mean_energy_eV": {"r²SCAN, whole hole": 538.47, "r²SCAN, half a hole": 538.59, "LAK, whole hole": 538.36}}, "change_from_the_perfect_film_eV": {"edge": {"r²SCAN, whole hole": 0.42, "r²SCAN, half a hole": 0.5, "LAK, whole hole": 0.37}, "mean energy": {"r²SCAN, whole hole": 0.13, "r²SCAN, half a hole": 0.12, "LAK, whole hole": 0.04}}, "run_times": ["r²SCAN ground state, with core levels and field gradients, in VASP, 2 runs (167 to 168 atoms): 666 to 782 s each on 16 vCPUs (AMD EPYC).", "r²SCAN single point with a core hole, and its absorption at that density, in VASP, 2 runs (167 to 168 atoms): 1,998 to 2,435 s each on 16 vCPUs (AMD EPYC, Intel Xeon).", "r²SCAN single point with half a core hole, and its absorption at that density, in VASP, 2 runs (167 to 168 atoms): 2,838 to 3,548 s each on 16 vCPUs (AMD EPYC).", "LAK single point with a core hole, and its absorption at that density, in VASP, 2 runs (167 to 168 atoms): 2,557 to 3,254 s each on 16 vCPUs (AMD EPYC, Intel Xeon).", "LAK ground state, with core levels and field gradients, in VASP, 2 runs (167 to 168 atoms): 565 to 1,172 s each on 16 vCPUs (AMD EPYC, Intel Xeon)."]}